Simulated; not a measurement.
{"formula": "V2MoTe5Se", "space_group": "Cm", "property": "Bader charges", "method": {"name": "r²SCAN+rVV10, with Bader's analysis of the density", "program": "our DFT code", "known_error": "In our tests on over 100 crystals, our DFT code's and VASP's mean charges of an element differed by 0.01 e in the median, and by about 0.3 e at most, in perchlorates, where our DFT code's match a calculation with all the electrons."}, "notes": ["A Bader charge is not an oxidation state: in a salt it's usually smaller, and in an alloy it also counts how the atoms share the space.", "Our own script averages the atoms' charges, and gives any maximum of the density on a bond between two like atoms of a non-metal or metalloid to those atoms.", "The values leave out spin–orbit coupling.", "The remaining notes are on the crystal's structure and ground state.", "The ground state's band edges weren't searched for again with spin–orbit coupling, so its gap with that may be too wide. The ground state's two gaps alone don't show whether spin–orbit coupling has inverted the bands.", "r²SCAN+rVV10 can choose the wrong magnetic order, or give one to a crystal that really has none."], "caution": "The crystal's structure or ground state is in some doubt; see the notes after the results.", "values": {"mean_charges_e": {"V": 1.14, "Mo": 0.8, "Te": -0.46, "Se": -0.76}, "mean_basin_volumes_Å3": {"V": 11.3, "Mo": 16.1, "Te": 31.9, "Se": 27.2}}, "structure": {"cell": {"a": 6.174, "b": 10.641, "c": 7.153, "beta": 106.24}, "sites": [["V", "4b", 0, 0.1625, 0], ["Mo", "2a", 0.4833, 0, -0.0011], ["Te", "2a", 0.2462, 0, 0.2681], ["Te", "4b", 0.0791, 0.3328, 0.7459], ["Te", "4b", 0.2449, 0.3335, 0.2536], ["Se", "2a", 0.0847, 0, 0.7767]], "relaxed_in": "r²SCAN+rVV10", "starting_structure": "a calculated one, made by putting other elements into a structure from the Materials Project or the Crystallography Open Database and relaxing it with the learned potential PET-OMat"}, "ground_state": {"method": "r²SCAN+rVV10", "program": "our DFT code", "energy_above_hull_meV_per_atom": 134, "magnetic_order": "antiferromagnetic"}, "notes_on_the_results": {"notes": ["The remaining notes are on the crystal's structure and ground state.", "In its magnetic order, a distortion shifts atoms by up to 0.04 Å, which is averaged out in the structure that is given.", "Calculated moments can open a gap as narrow as this crystal's in one that is really a metal, as r²SCAN's do in TaSe₂, though a real gap may also be wider."]}, "run_times": {"this_property": ["Our DFT code, r²SCAN+rVV10 single point with Bader charges (36 atoms, 128 k-points, spin-polarised): 12 min on 16 vCPUs (AMD EPYC)."]}}